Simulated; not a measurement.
{"material": "amorphous Ta₆₀La₂₃Al₁₇ oxide", "nominal_atomic_percent": {"Al": 5.48, "La": 7.42, "O": 67.74, "Ta": 19.35}, "how_its_cells_were_made": "The learned potential PET-MAD-S 1.6 cooled 6 melts of about 99 atoms (starting temperature 3900 to 4400 K) at 85 to 97 K/ps, with its pressure corrected to DFT's, to 45% of their starting temperature, and then to 300 K in a few ps. VASP, in r²SCAN+rVV10 without spin, then relaxed each glass's atoms and volume at 0 K. Springs kept the hot anions from pairing. So fast a quench leaves more disorder than a real glass has, and the composition may really crystallise or unmix.", "cell": "Number 3 of 6. One cell's values scatter about the glass's.", "atoms_in_the_cell": {"Al": 5, "La": 7, "O": 68, "Ta": 20}, "structure": {"method": "A learned potential's quench, last relaxed in r²SCAN+rVV10 by our DFT code.", "cubic_cell_side_angstrom": 11.097, "positions_angstrom": {"Al": [[4.96, 7.67, 10.56], [0.69, 8.43, 9.45], [6.65, 2.33, 4.58], [4.55, 10.67, 5.32], [5.43, 4.23, 6.58]], "La": [[2.05, 2.06, 5.67], [9.15, 3.29, 6.36], [2.18, 10.45, 0.53], [6.0, 10.85, 10.85], [0.4, 2.51, 0.6], [2.47, 5.32, 8.37], [0.43, 6.48, 0.87]], "O": [[5.39, 10.8, 6.88], [7.67, 7.28, 1.7], [7.95, 10.17, 8.12], [4.6, 8.99, 0.66], [4.18, 5.47, 6.53], [2.28, 1.45, 1.84], [10.74, 10.63, 3.34], [2.77, 3.09, 7.58], [7.06, 5.04, 6.36], [2.93, 3.29, 3.82], [5.33, 3.0, 5.43], [1.9, 9.6, 8.93], [8.14, 3.18, 4.05], [8.25, 9.93, 0.31], [9.66, 3.25, 1.98], [6.72, 7.92, 10.33], [10.94, 7.95, 4.13], [4.64, 0.2, 1.77], [0.92, 5.45, 4.22], [4.23, 3.31, 1.46], [0.94, 4.17, 2.27], [5.86, 4.15, 10.52], [3.0, 6.79, 4.18], [4.71, 5.13, 3.35], [8.45, 9.39, 3.25], [9.92, 6.65, 7.42], [10.14, 8.94, 9.03], [8.88, 7.82, 5.41], [8.27, 2.0, 8.13], [2.74, 9.46, 2.76], [2.79, 5.66, 1.44], [6.09, 2.07, 2.92], [7.46, 6.5, 3.98], [7.48, 2.3, 0.11], [0.72, 6.67, 9.27], [5.53, 10.09, 4.05], [1.27, 1.48, 9.73], [7.11, 4.52, 1.86], [5.24, 7.71, 2.97], [1.68, 6.46, 6.37], [9.78, 5.3, 5.14], [9.42, 6.68, 10.43], [5.78, 3.56, 8.13], [3.05, 0.5, 7.65], [9.88, 5.95, 2.58], [3.9, 6.31, 10.0], [5.34, 6.31, 0.81], [4.75, 9.23, 9.28], [3.75, 0.9, 4.43], [7.43, 1.26, 5.76], [9.51, 10.36, 6.15], [8.43, 0.86, 2.14], [5.55, 7.54, 5.71], [7.63, 7.73, 7.58], [3.3, 7.72, 7.74], [10.89, 0.15, 0.76], [3.84, 0.71, 10.3], [10.93, 2.9, 4.76], [8.47, 4.4, 9.04], [10.99, 4.28, 7.7], [3.08, 3.64, 10.13], [0.07, 8.54, 6.54], [3.51, 9.31, 5.91], [11.08, 4.52, 10.49], [1.17, 11.01, 5.64], [6.17, 1.21, 9.06], [9.91, 8.37, 1.53], [1.09, 8.5, 0.05]], "Ta": [[3.63, 7.23, 5.9], [10.19, 5.36, 9.02], [9.53, 10.5, 1.83], [2.68, 5.09, 3.24], [6.1, 6.06, 2.55], [4.26, 4.72, 0.14], [11.06, 6.68, 5.69], [8.34, 8.0, 0.11], [7.76, 2.76, 2.0], [3.92, 1.82, 2.65], [7.05, 0.53, 7.46], [9.26, 8.78, 7.4], [10.5, 4.27, 3.49], [4.54, 9.4, 2.6], [7.07, 3.09, 9.4], [9.0, 7.63, 3.3], [10.97, 9.92, 5.07], [3.51, 9.66, 7.97], [2.92, 1.83, 9.09], [7.23, 6.84, 5.97]]}}, "density": {"method": "The volume that VASP's r²SCAN+rVV10 gave after the learned potential's quench.", "known_error": "It was 4% from the measured density (root mean square) in 45 oxide glasses and dense films.", "g_per_cm3": 7.07}, "thermal_conductivity": {"method": "Calculated by the harmonic theory of Allen and Feldman, in r²SCAN+rVV10 without spin, by our plane-wave PAW DFT code. That relaxed the cell's atoms again at its volume, to 0.003 eV/Å, and found its force constants by perturbation theory, at 500 eV and Γ. They were interpolated to 4×4×4 wavevectors, with the long-ranged forces of the Born charges. A mode's diffusivity sums its couplings to the others by the heat flux, and we gave that sum's delta function a Gaussian's standard deviation of 1.1 meV, which is four spacings of the lower half of the modes. The modes have Bose–Einstein statistics, and the structure is frozen at every temperature. Anharmonicity, the long free paths of sound waves, any electrons' heat and a film's interfaces are left out.", "known_error": "It usually reads low, and it failed its check on films. For about 55 bulk oxide glasses at room temperature, it gave a median 0.8 of the measured value, and 0.65 to 1.1 for eight in ten. About a quarter of those were measured as diffusivities, which we multiplied by our own heat capacities. For 19 oxide and nitride films the median was 0.8 too, but that range was 0.5 to 1.6, and it predicted the changes between one laboratory's films no better than assuming none. In–Zn and In–Ga–Zn oxides read 0.45 to 0.75, and no oxide of Hf or Zr could be checked. Other temperatures are nearly unchecked, and the cold values can be much lower still, as Si₃N₄'s was at 100 K.", "cautions": ["Some of these results are doubtful; see the notes after them."], "at_300_k_w_per_m_k": 0.744, "along_x_y_and_z_at_300_k_w_per_m_k": [0.686, 0.794, 0.751], "by_temperature_w_per_m_k": {"100 K": 0.388, "150 K": 0.519, "200 K": 0.617, "250 K": 0.69, "300 K": 0.744, "400 K": 0.814, "500 K": 0.855, "600 K": 0.88}, "notes_on_the_results": {"cautions": ["In this cell, some interpolated modes away from Γ are imaginary, and are left out."]}}, "dielectric_response": {"method": "Perturbation theory in r²SCAN+rVV10 by our DFT code, on a shifted 2×2×2 mesh, with the ions' part from the harmonic modes at Γ. One soft mode can dominate that part in a cell.", "known_error": "These weren't themselves checked against measurements. In 356 oxide cells both constants were a median 2% above those of a method in VASP, whose static constant erred by about 25% against measured oxides. That one was 1.6 to 1.8 times too high for five of nine films with much La or Zr, and only 0.4 to 0.6 of the four highest measured constants, those of Nb₂O₅, SrTa₂O₆, LaLuO₃ and a bismuth borate.", "electronic_dielectric_constant": 4.13, "static_dielectric_constant": 23.7, "mean_born_charges_e": {"Al": 3.12, "La": 4.38, "O": -2.4, "Ta": 5.86}}, "run_times": ["r²SCAN+rVV10 relaxation, perturbation theory with a field and Allen–Feldman sums in our DFT code (100 atoms): 587 s on 16 vCPUs (AMD EPYC)."]}